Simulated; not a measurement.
{"material": "Ba₀.₅Pb₀.₅TiO₃/SrZr₀.₅Ti₀.₅O₃ on SrZr₀.₅Ti₀.₅O₃(001)", "family": "junctions of perovskite oxides", "design": {"substrate": "SrZr0.5Ti0.5O3", "face": "001", "first": "Ba0.5Pb0.5TiO3", "second": "SrZr0.5Ti0.5O3"}, "junction": "Ba₀.₅Pb₀.₅TiO₃/SrZr₀.₅Ti₀.₅O₃ on SrZr₀.₅Ti₀.₅O₃(001)", "structure": "perovskite", "substrate": "SrZr₀.₅Ti₀.₅O₃", "face": "(001)", "method": {"program": "dft", "version": "0.2.0 for most permittivities and relaxations of superlattices", "settings": "PAW at 520 eV. Each layer is relaxed in r²SCAN as a strained bulk crystal. Its band edges are those of a dielectric-dependent hybrid, which is PBE0 with its share of exact exchange set once to the inverse of the layer's electronic permittivity in r²SCAN. r²SCAN adds the shifts from a finer k-mesh and from spin–orbit coupling. The potentials at the atoms of an r²SCAN superlattice line up the two layers, whose middles are held while the interfaces relax, and the barriers are the mean of its two interfaces'."}, "check_against_measurements": {"summary": "The barrier for holes was compared with five measured junctions (Schafranek et al., 2011; Treske et al., 2015; Baniecki et al., 2017; Kim et al., 2019; Hoffmann et al., 2026), which are too few for a verdict. Two of the five are photoemission values that their authors think 0.3 and 0.4 eV too small, and two more junctions were left out since laboratories disagree. Its mean error was 0.58 eV in a value, more than the measured values' mean size of 0.34 eV, and 0.43 eV in a change between two junctions, which beats predicting no change (0.73 eV) only through one of the five. Two barriers calculated as 1.1 eV were measured as 0.16 and 0.30 eV, and one calculated as −0.54 eV as 0.15 eV. HSE06, which hadn't been chosen beforehand, did better on the same five, with 0.37 eV in a value and 0.16 eV in a change. The barrier for electrons did worse than predicting no change, with a mean error of 1.2 eV on six junctions, whose values were derived from valence offsets and gaps, or from tunnelling fits that their authors call underestimates (Kim et al., 2017 and 2019; Cho et al., 2021). Alloys and the gaps are unchecked.", "properties": {"barrier for holes": {"bar": "missed, with too few cases, an error in a change of 0.43 eV, against a bar of 0.35 and 0.73 for predicting no change, and an error in a value of 0.58 eV, against a bar of 0.17", "least_change_taken_as_resolved": "0.75 eV"}}, "failed": {"barrier for electrons": "an error in a change of 0.83 eV, against a bar of 0.13 and 0.27 for predicting no change"}}, "warnings": "An alloy is one small ordered cell, the interfaces are undoped, and the atoms don't vibrate. Whether a layer could be grown, or would relax its strain, separate or take another structure, is untested. Each bulk layer keeps a centre of inversion, so a ferroelectric is calculated unpolarised. The superlattice's free planes can polarise. In five junctions with a titanate, barring their moves in the plane changed the r²SCAN line-up by up to 0.05 eV. Relaxed in the DFT code's r²SCAN, eleven alloys' lattice constants lay from 0.1% below to 0.8% above the interpolated ones, so an alloy's strains can be out by that much. Two B cations in equal amounts are in rock-salt order, whose gap may be far from a random alloy's. The layers share an AO plane at one interface and a BO₂ plane at the other, and the barriers are the mean of the two. Those planes leave no charge even where the cations' valences differ, so any electron gas is left out.", "definitions": "The barrier for electrons is the second layer's conduction edge less the first's, and that for holes is the first's valence edge less the second's. Of the four methods, the last is the result, and the only one that the check against measurements speaks of. The substrate only sets the lattice in the plane. Strain is positive under tension, against a lattice that in an alloy is interpolated linearly between calculated ones.", "barriers_from_the_first_layer_into_the_second_eV": {"r²SCAN": {"electrons": 0.731, "holes": 0.534}, "HSE06": {"electrons": 0.747, "holes": 0.813}, "dielectric-dependent hybrid": {"electrons": 0.932, "holes": 1.042}, "that hybrid with spin–orbit coupling": {"electrons": 0.941, "holes": 1.052}}, "calculated_alignment": "straddling (type I)", "layers": [{"material": "Ba₀.₅Pb₀.₅TiO₃", "is_an_ordered_model_of_an_alloy": true, "strains_along_the_cell_vectors_in_the_plane_percent": [1.11, 1.11], "principal_strains_in_the_plane_percent": [1.11, 1.11], "strain_along_the_growth_percent": -0.8, "mean_bonds_A": {"Ti–O": 1.991}, "mean_B_O_B_angles_degrees": {"in the plane": 179.3, "across the plane": 180.0}, "electronic_permittivity_r2scan": 6.75, "share_of_exact_exchange": 0.148, "orbitals_of_the_edges_r2scan": {"valence": {"O 2p": 0.756, "Pb 6s": 0.243}, "conduction": {"Ti 3d": 0.998}}, "gap_eV": {"r²SCAN": 1.886, "HSE06": 2.7, "dielectric-dependent hybrid": 2.634, "that hybrid with spin–orbit coupling": 2.604}, "structure_before_relaxing_A": {"symbols": ["O", "O", "O", "O", "O", "O", "O", "O", "O", "O", "O", "O", "Ti", "Ti", "Ti", "Ti", "Ba", "Pb", "Ba", "Pb"], "cell": [[5.668, 0.0, 0.0], [0.0, 5.668, 0.0], [0.0, 0.0, 7.876846]], "positions": [[1.2753, 1.5587, -0.196898], [4.1093, 1.2753, 0.196898], [1.5587, 4.3927, -0.196898], [4.3927, 4.1093, 0.196898], [0.283433, 0.0, 1.969212], [2.550567, 2.834, 1.969212], [1.2753, 1.5587, 4.135321], [4.1093, 1.2753, 3.741525], [1.5587, 4.3927, 4.135321], [4.3927, 4.1093, 3.741525], [-0.283433, 0.0, 5.907635], [3.117433, 2.834, 5.907635], [0.0, 0.0, 0.0], [2.834, 2.834, 0.0], [0.0, 0.0, 3.938423], [2.834, 2.834, 3.938423], [2.834, 0.0, 1.969212], [0.0, 2.834, 1.969212], [2.834, 0.0, 5.907635], [0.0, 2.834, 5.907635]]}, "structure_after_relaxing_A": {"symbols": ["O", "O", "O", "O", "O", "O", "O", "O", "O", "O", "O", "O", "Ti", "Ti", "Ti", "Ti", "Ba", "Pb", "Ba", "Pb"], "cell": [[5.668, 0.0, 0.0], [0.0, 5.668, 0.0], [0.0, 0.0, 7.865449]], "positions": [[1.408602, 1.425396, 7.865289], [4.259388, 1.42539, 0.000309], [1.408612, 4.24261, 7.865141], [4.259398, 4.242604, 0.000161], [0.000281, -0.000165, 1.966362], [2.83358, 2.834096, 1.966362], [1.408602, 1.425396, 3.932885], [4.259388, 1.42539, 3.932416], [1.408612, 4.24261, 3.933033], [4.259398, 4.242604, 3.932564], [5.667719, 0.000165, 5.899087], [2.83442, 2.833904, 5.899087], [0.0, 0.0, 0.0], [2.834, 2.834, 0.0], [0.0, 0.0, 3.932725], [2.834, 2.834, 3.932725], [2.833988, 2.1e-05, 1.966362], [5.9e-05, 2.834094, 1.966362], [2.834012, -2.1e-05, 5.899087], [-5.9e-05, 2.833906, 5.899087]]}}, {"material": "SrZr₀.₅Ti₀.₅O₃", "is_an_ordered_model_of_an_alloy": true, "strains_along_the_cell_vectors_in_the_plane_percent": [0.0, 0.0], "principal_strains_in_the_plane_percent": [-0.0, -0.0], "strain_along_the_growth_percent": 0.02, "mean_bonds_A": {"Zr–O": 2.086, "Ti–O": 1.967}, "mean_B_O_B_angles_degrees": {"in the plane": 163.5, "across the plane": 162.3}, "electronic_permittivity_r2scan": 4.84, "share_of_exact_exchange": 0.207, "orbitals_of_the_edges_r2scan": {"valence": {"O 2p": 0.992}, "conduction": {"O 2p": 0.026, "Zr 4d": 0.277, "Ti 3d": 0.695}}, "gap_eV": {"r²SCAN": 3.151, "HSE06": 4.26, "dielectric-dependent hybrid": 4.608, "that hybrid with spin–orbit coupling": 4.598}, "structure_before_relaxing_A": {"symbols": ["O", "O", "O", "O", "O", "O", "O", "O", "O", "O", "O", "O", "Zr", "Ti", "Ti", "Zr", "Sr", "Sr", "Sr", "Sr"], "cell": [[5.668, 0.0, 0.0], [0.0, 5.668, 0.0], [0.0, 0.0, 8.016]], "positions": [[1.2753, 1.5587, -0.200394], [4.1093, 1.2753, 0.200394], [1.5587, 4.3927, -0.200394], [4.3927, 4.1093, 0.200394], [0.283408, 0.0, 2.004], [2.550592, 2.834, 2.004], [1.2753, 1.5587, 4.208394], [4.1093, 1.2753, 3.807606], [1.5587, 4.3927, 4.208394], [4.3927, 4.1093, 3.807606], [-0.283408, 0.0, 6.012], [3.117408, 2.834, 6.012], [0.0, 0.0, 0.0], [2.834, 2.834, 0.0], [0.0, 0.0, 4.008], [2.834, 2.834, 4.008], [2.834, 0.0, 2.004], [0.0, 2.834, 2.004], [2.834, 0.0, 6.012], [0.0, 2.834, 6.012]]}, "structure_after_relaxing_A": {"symbols": ["O", "O", "O", "O", "O", "O", "O", "O", "O", "O", "O", "O", "Zr", "Ti", "Ti", "Zr", "Sr", "Sr", "Sr", "Sr"], "cell": [[5.668, 0.0, 0.0], [0.0, 5.668, 0.0], [-0.014312, 0.0, 8.017658]], "positions": [[1.32167, 1.584506, 7.789135], [4.079656, 1.329941, 0.228865], [1.574032, 4.338059, 7.788793], [4.332018, 4.083494, 0.228523], [0.305485, 0.039366, 2.064684], [2.521359, 2.873366, 1.944144], [1.2385, 1.504059, 4.237694], [4.162826, 1.249494, 3.780306], [1.490862, 4.418506, 4.237351], [4.415188, 4.163941, 3.779964], [5.348203, -0.039366, 5.952973], [3.132329, 2.794634, 6.073513], [-0.0, 0.0, -0.0], [2.834, 2.834, -0.0], [-0.007156, 0.0, 4.008829], [2.826844, 2.834, 4.008829], [2.85059, -0.089559, 2.001351], [-0.023746, 2.744441, 2.007478], [2.803098, 0.089559, 6.016307], [0.009434, 2.923559, 6.01018]]}}], "superlattice": {"thicknesses_A": {"Ba₀.₅Pb₀.₅TiO₃": 21.6, "SrZr₀.₅Ti₀.₅O₃": 26.1}, "atoms_held": [1, 3, 6, 8, 11, 14, 17, 20, 23, 26, 29, 31, 34, 36, 39, 42, 45, 48, 51, 53, 56, 59, 63, 66, 70, 73, 76, 79, 82, 85, 89, 92, 95, 98, 102, 105, 108, 111, 115, 118], "structure_before_relaxing_A": {"symbols": ["O", "O", "O", "O", "O", "O", "O", "O", "O", "O", "O", "O", "O", "O", "O", "O", "O", "O", "O", "O", "O", "O", "O", "O", "O", "O", "O", "O", "O", "O", "O", "O", "O", "Ti", "Ti", "Ti", "Ti", "Ti", "Ti", "Ti", "Ti", "Ti", "Ti", "Ti", "Ba", "Ba", "Ba", "Pb", "Pb", "Pb", "Ba", "Ba", "Pb", "Pb", "Pb", "O", "O", "O", "O", "O", "O", "O", "O", "O", "O", "O", "O", "O", "O", "O", "O", "O", "O", "O", "O", "O", "O", "O", "O", "O", "O", "O", "O", "O", "O", "O", "O", "O", "O", "O", "O", "O", "O", "O", "Zr", "Zr", "Zr", "Ti", "Ti", "Ti", "Ti", "Ti", "Ti", "Ti", "Zr", "Zr", "Zr", "Sr", "Sr", "Sr", "Sr", "Sr", "Sr", "Sr", "Sr", "Sr", "Sr", "Sr", "Sr", "Sr"], "cell": [[5.668, 0.0, 0.0], [0.0, 5.668, 0.0], [-0.046514, 0.0, 47.687373]], "positions": [[1.362088, 1.425396, 47.687213], [1.408602, 1.425396, 7.865289], [1.408602, 1.425396, 15.730738], [4.259388, 1.42539, 7.865758], [4.259388, 1.42539, 15.731207], [1.362098, 4.24261, 47.687065], [1.408612, 4.24261, 7.865141], [1.408612, 4.24261, 15.73059], [4.259398, 4.242604, 7.86561], [4.259398, 4.242604, 15.731059], [0.000281, 5.667835, 1.966362], [0.000281, 5.667835, 9.831811], [0.000281, 5.667835, 17.69726], [2.83358, 2.834096, 1.966362], [2.83358, 2.834096, 9.831811], [2.83358, 2.834096, 17.69726], [1.408602, 1.425396, 3.932885], [1.408602, 1.425396, 11.798334], [1.408602, 1.425396, 19.663783], [4.259388, 1.42539, 3.932416], [4.259388, 1.42539, 11.797865], [4.259388, 1.42539, 19.663314], [1.408612, 4.24261, 3.933033], [1.408612, 4.24261, 11.798482], [1.408612, 4.24261, 19.663931], [4.259398, 4.242604, 3.932564], [4.259398, 4.242604, 11.798013], [4.259398, 4.242604, 19.663462], [-0.000281, 0.000165, 5.899087], [-0.000281, 0.000165, 13.764536], [2.83442, 2.833904, 5.899087], [2.83442, 2.833904, 13.764536], [2.83442, 2.833904, 21.629985], [0.0, 0.0, -0.0], [0.0, 0.0, 7.865449], [0.0, 0.0, 15.730898], [2.834, 2.834, 7.865449], [2.834, 2.834, 15.730898], [0.0, 0.0, 3.932725], [0.0, 0.0, 11.798174], [0.0, 0.0, 19.663623], [2.834, 2.834, 3.932725], [2.834, 2.834, 11.798174], [2.834, 2.834, 19.663623], [2.833988, 2.1e-05, 1.966362], [2.833988, 2.1e-05, 9.831811], [2.833988, 2.1e-05, 17.69726], [5.9e-05, 2.834094, 1.966362], [5.9e-05, 2.834094, 9.831811], [5.9e-05, 2.834094, 17.69726], [2.834012, 5.667979, 5.899087], [2.834012, 5.667979, 13.764536], [-5.9e-05, 2.833906, 5.899087], [-5.9e-05, 2.833906, 13.764536], [-5.9e-05, 2.833906, 21.629985], [1.332404, 1.584506, 23.405876], [1.318092, 1.584506, 31.423534], [1.30378, 1.584506, 39.441192], [4.076078, 1.329941, 23.863264], [4.061766, 1.329941, 31.880922], [4.047454, 1.329941, 39.89858], [4.079656, 1.329941, 0.228865], [1.584766, 4.338059, 23.405534], [1.570454, 4.338059, 31.423192], [1.556142, 4.338059, 39.44085], [4.32844, 4.083494, 23.862922], [4.314128, 4.083494, 31.88058], [4.299816, 4.083494, 39.898238], [4.332018, 4.083494, 0.228523], [0.301907, 0.039366, 25.699083], [0.287595, 0.039366, 33.716741], [0.273283, 0.039366, 41.734399], [2.517781, 2.873366, 25.578543], [2.503469, 2.873366, 33.596201], [2.489157, 2.873366, 41.613859], [1.234922, 1.504059, 27.872093], [1.22061, 1.504059, 35.889751], [1.206298, 1.504059, 43.907409], [4.159248, 1.249494, 27.414705], [4.144936, 1.249494, 35.432363], [4.130624, 1.249494, 43.450021], [1.487284, 4.418506, 27.87175], [1.472972, 4.418506, 35.889408], [1.45866, 4.418506, 43.907066], [4.41161, 4.163941, 27.414363], [4.397298, 4.163941, 35.432021], [4.382986, 4.163941, 43.449679], [5.358937, 5.628634, 21.569714], [5.344625, 5.628634, 29.587372], [5.330313, 5.628634, 37.60503], [5.316001, 5.628634, 45.622688], [3.128751, 2.794634, 29.707912], [3.114439, 2.794634, 37.72557], [3.100127, 2.794634, 45.743228], [-0.003578, 0.0, 23.634399], [-0.01789, 0.0, 31.652057], [-0.032202, 0.0, 39.669715], [2.830422, 2.834, 23.634399], [2.81611, 2.834, 31.652057], [2.801798, 2.834, 39.669715], [2.834, 2.834, 0.0], [-0.010734, 0.0, 27.643228], [-0.025046, 0.0, 35.660886], [-0.039358, 0.0, 43.678544], [2.823266, 2.834, 27.643228], [2.808954, 2.834, 35.660886], [2.794642, 2.834, 43.678544], [2.847012, 5.578441, 25.63575], [2.8327, 5.578441, 33.653408], [2.818388, 5.578441, 41.671066], [5.640676, 2.744441, 25.641877], [5.626364, 2.744441, 33.659535], [5.612052, 2.744441, 41.677193], [2.813832, 0.089559, 21.633048], [2.79952, 0.089559, 29.650706], [2.785208, 0.089559, 37.668364], [2.770896, 0.089559, 45.686022], [0.005856, 2.923559, 29.644579], [-0.008456, 2.923559, 37.662237], [-0.022768, 2.923559, 45.679895]]}, "structure_after_relaxing_A": {"symbols": ["O", "O", "O", "O", "O", "O", "O", "O", "O", "O", "O", "O", "O", "O", "O", "O", "O", "O", "O", "O", "O", "O", "O", "O", "O", "O", "O", "O", "O", "O", "O", "O", "O", "Ti", "Ti", "Ti", "Ti", "Ti", "Ti", "Ti", "Ti", "Ti", "Ti", "Ti", "Ba", "Ba", "Ba", "Pb", "Pb", "Pb", "Ba", "Ba", "Pb", "Pb", "Pb", "O", "O", "O", "O", "O", "O", "O", "O", "O", "O", "O", "O", "O", "O", "O", "O", "O", "O", "O", "O", "O", "O", "O", "O", "O", "O", "O", "O", "O", "O", "O", "O", "O", "O", "O", "O", "O", "O", "O", "Zr", "Zr", "Zr", "Ti", "Ti", "Ti", "Ti", "Ti", "Ti", "Ti", "Zr", "Zr", "Zr", "Sr", "Sr", "Sr", "Sr", "Sr", "Sr", "Sr", "Sr", "Sr", "Sr", "Sr", "Sr", "Sr"], "cell": [[5.668, 0.0, 0.0], [0.0, 5.668, 0.0], [-0.046514, 0.0, 47.687373]], "positions": [[1.364519, 1.361834, 47.514513], [1.408602, 1.425396, 7.865289], [1.44656, 1.410559, 15.720667], [4.259388, 1.42539, 7.865758], [4.302504, 1.378594, 15.738546], [1.418238, 4.208502, 47.541396], [1.408612, 4.24261, 7.865141], [1.466379, 4.222275, 15.719149], [4.259398, 4.242604, 7.86561], [4.322605, 4.229871, 15.755649], [0.046183, 5.553491, 1.944917], [0.000281, 5.667835, 9.831811], [0.038463, 5.578944, 17.711342], [2.807663, 2.810286, 1.940982], [2.83358, 2.834096, 9.831811], [2.891028, 2.82063, 17.695381], [1.414104, 1.368334, 3.937743], [1.408602, 1.425396, 11.798334], [1.433194, 1.373453, 19.767806], [4.270648, 1.355809, 3.906897], [4.259388, 1.42539, 11.797865], [4.258998, 1.340684, 19.657183], [1.43786, 4.185519, 3.926965], [1.408612, 4.24261, 11.798482], [1.499804, 4.23636, 19.770462], [4.252801, 4.166252, 3.882319], [4.259398, 4.242604, 11.798013], [4.289842, 4.157662, 19.617696], [-0.009696, -0.100166, 5.888615], [-0.000281, 0.000165, 13.764536], [2.867046, 2.837924, 5.89993], [2.83442, 2.833904, 13.764536], [3.029886, 2.810214, 21.633799], [-0.011562, 0.16128, -0.088963], [0.0, 0.0, 7.865449], [-0.084261, 0.062727, 15.72856], [2.834, 2.834, 7.865449], [2.689334, 2.857163, 15.747669], [0.001343, 0.18102, 3.904927], [-0.0, 0.0, 11.798174], [-0.02825, 0.162793, 19.663532], [2.80326, 2.942716, 3.909917], [2.834, 2.834, 11.798174], [2.772178, 2.936631, 19.723932], [2.824936, 0.07455, 1.921112], [2.833988, 2.1e-05, 9.831811], [2.791274, 0.039585, 17.715585], [-0.060621, 3.119442, 1.983985], [5.9e-05, 2.834094, 9.831811], [-0.232831, 3.039349, 17.668767], [2.830739, 5.708099, 5.897606], [2.834012, 5.667979, 13.764536], [-0.047403, 3.016114, 5.921261], [-5.9e-05, 2.833906, 13.764536], [-0.144417, 3.018146, 21.550392], [1.366045, 1.579498, 23.499875], [1.318092, 1.584506, 31.423534], [1.295753, 1.588421, 39.453883], [4.081376, 1.31307, 23.808458], [4.061766, 1.329941, 31.880922], [4.037429, 1.31717, 39.890168], [4.279283, 1.367277, -0.023654], [1.66757, 4.388123, 23.50626], [1.570454, 4.338059, 31.423192], [1.56255, 4.34241, 39.457778], [4.371816, 4.060394, 23.824239], [4.314128, 4.083494, 31.88058], [4.308954, 4.070819, 39.895667], [4.259381, 4.196447, 0.01873], [0.275287, 0.033958, 25.70998], [0.287595, 0.039366, 33.716741], [0.231633, 0.040017, 41.750092], [2.566067, 2.867786, 25.584457], [2.503469, 2.873366, 33.596201], [2.518118, 2.863123, 41.619518], [1.237519, 1.507722, 27.866262], [1.22061, 1.504059, 35.889751], [1.136975, 1.559918, 43.875359], [4.159211, 1.248143, 27.432742], [4.144936, 1.249494, 35.432363], [4.075615, 1.190216, 43.533658], [1.49479, 4.422827, 27.868161], [1.472972, 4.418506, 35.889408], [1.51603, 4.476211, 43.856635], [4.421657, 4.1593, 27.432558], [4.397298, 4.163941, 35.432021], [4.425026, 4.118795, 43.529682], [5.513871, 5.543218, 21.577217], [5.3497, 5.630067, 29.591178], [5.330313, 5.628634, 37.60503], [5.454982, 5.600882, 45.690188], [3.129208, 2.794983, 29.712331], [3.114439, 2.794634, 37.72557], [2.974198, 2.788358, 45.742815], [-0.000655, 0.008319, 23.653628], [-0.01789, 0.0, 31.652057], [-0.033626, -0.002578, 39.673346], [2.784765, 2.847015, 23.652197], [2.81611, 2.834, 31.652057], [2.808709, 2.829008, 39.669869], [2.842415, 2.962717, -0.029766], [-0.014246, 0.0037, 27.651742], [-0.025046, 0.0, 35.660886], [-0.012225, -0.003474, 43.699556], [2.82894, 2.839493, 27.653153], [2.808954, 2.834, 35.660886], [2.7899, 2.823254, 43.683187], [2.841688, 5.597702, 25.626612], [2.8327, 5.578441, 33.653408], [2.818949, 5.567581, 41.686688], [5.63943, 2.753556, 25.635539], [5.626364, 2.744441, 33.659535], [5.618552, 2.739351, 41.698205], [2.812907, 0.113484, 21.629874], [2.800655, 0.091399, 29.651002], [2.785208, 0.089559, 37.668364], [2.804623, 0.075989, 45.721497], [0.00828, 2.924427, 29.643098], [-0.008456, 2.923559, 37.662237], [-0.044624, 2.939245, 45.758384]]}}, "run_times": ["r²SCAN relaxation of a strained layer in the DFT code, 4 runs (20 atoms): 30 to 114 s each on 16 vCPUs (AMD EPYC, Intel Xeon).", "r²SCAN bands and permittivity of a strained layer in the DFT code, 2 runs (20 atoms): 75 to 78 s each on 16 vCPUs (AMD EPYC).", "r²SCAN, HSE06, dielectric-dependent hybrid and spin–orbit levels of a strained layer in the DFT code, 2 runs (20 atoms): 119 to 301 s each on 16 vCPUs (AMD EPYC, Intel Xeon).", "r²SCAN relaxation of the superlattice (120 atoms): 527 s on 16 vCPUs (Intel Xeon)."]}